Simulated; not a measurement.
{"formula": "Ba2NCl", "space_group": "R-3m", "property": "Seebeck coefficient against doping and temperature", "of": {"carriers": "holes"}, "method": {"name": "Boltzmann equation at a constant relaxation time, on HSE06's bands with spin–orbit coupling, as our own script fitted them to its levels and r²SCAN's", "program": "The DFT code and BoltzTraP2 26.3.1", "known_error": "In our only tests with gaps over 1 eV in r²SCAN, on three oxides and TiCoSb, whose gaps reach 2.2 eV, it fell short of all 14 measured coefficients, typically by a third."}, "notes": ["BoltzTraP2 interpolated the bands from 216 k-points that symmetry leaves distinct, and misses further points near the edges by about 1 meV.", "Each mass is that of one parabolic band with as many holes and the same conductivity or Seebeck coefficient.", "The values without an axis are for grains of all orientations side by side.", "While one sign of carrier conducts, the coefficient depends on how the relaxation time changes with energy, and not on its length. The second set of values has scattering in proportion to the density of states, which in doped crystals missed measurements by more, nearly always falling short, and sometimes had the wrong sign.", "Doping only moves the Fermi level in the static crystal's bands, which is crude at 10²¹ per cm³. Phonon drag and polarons are left out, and whether the crystal can be so doped or so heated isn't calculated.", "The remaining notes are on the crystal's structure and ground state.", "The gap in r²SCAN+rVV10 is typically 20 to 30% too narrow, by our tests."], "caution": "Some of these results are doubtful; see the notes after them.", "structure": {"cell": {"a": 4.075, "c": 22.747}, "sites": [["Ba", "6c", 0, 0, 0.2686], ["N", "3a", 0, 0, 0], ["Cl", "3b", 0, 0, 0.5]], "relaxed_in": "r²SCAN+rVV10", "starting_structure": "a calculated one from the Materials Project"}, "values": {"net_doping_per_cm3": [1e+18, 1e+19, 1e+20, 1e+21], "seebeck_coefficient_microvolt_per_K": {"300 K": [700, 502, 306, 130], "600 K": [782, 584, 386, 193], "900 K": [825, 627, 428, 233]}, "seebeck_coefficient_with_scattering_by_density_of_states_microvolt_per_K": {"300 K": [634, 436, 242, 72], "600 K": [732, 534, 337, 153], "900 K": [789, 592, 394, 203]}, "seebeck_coefficient_by_axis_microvolt_per_K": {"a": {"300 K": [706, 508, 312, 137], "600 K": [790, 592, 394, 201], "900 K": [833, 634, 436, 240]}, "c": {"300 K": [679, 480, 284, 101], "600 K": [744, 545, 347, 150], "900 K": [778, 580, 382, 182]}}, "conductivity_over_relaxation_time_1e18_per_ohm_m_s": {"300 K": [0.013, 0.13, 1.3, 11], "600 K": [0.0091, 0.091, 0.9, 8.1], "900 K": [0.007, 0.07, 0.69, 6.5]}, "conductivity_over_relaxation_time_by_axis_1e18_per_ohm_m_s": {"a": {"300 K": [0.015, 0.15, 1.5, 13], "600 K": [0.011, 0.11, 1.1, 10], "900 K": [0.009, 0.09, 0.89, 8.4]}, "c": {"300 K": [0.0087, 0.087, 0.84, 6.4], "600 K": [0.0048, 0.048, 0.47, 3.9], "900 K": [0.003, 0.03, 0.3, 2.6]}}, "fermi_level_below_the_valence_band_top_eV": {"300 K": [-0.15, -0.09, -0.03, 0.05], "600 K": [-0.36, -0.24, -0.12, 0.01], "900 K": [-0.59, -0.41, -0.23, -0.05]}, "conductivity_mass_in_electron_masses": {"300 K": [2.2, 2.2, 2.2, 2.6], "600 K": [3.1, 3.1, 3.1, 3.5], "900 K": [4.0, 4.0, 4.1, 4.4]}, "seebeck_mass_in_electron_masses": {"300 K": [4.9, 4.9, 5.0, 5.0], "600 K": [4.7, 4.7, 4.7, 4.5], "900 K": [4.3, 4.3, 4.3, 4.2]}, "highest_power_factor_over_relaxation_time_1e10_W_per_m_K2_s": {"300 K": 19, "600 K": 30, "900 K": 35}, "doping_at_that_power_factor_per_cm3": {"300 K": 7e+20, "600 K": 1e+21, "900 K": 1e+21}, "seebeck_coefficient_at_that_power_factor_microvolt_per_K": {"300 K": 159, "600 K": 193, "900 K": 233}, "gap_of_these_bands_eV": 1.88}, "ground_state": {"method": "r²SCAN+rVV10", "program": "dft", "energy_above_hull_meV_per_atom": 0, "magnetic_order": "none"}, "notes_on_the_results": {"notes": ["The bands are r²SCAN's, corrected by a fit to HSE06's own levels at 58 k-points. Near the edges the fit misses a point that is left out of it by about 2 meV, on average.", "The bands have a gap of 1.88 eV, against a gap of 1.20 eV in r²SCAN with spin–orbit coupling.", "Within 0.3 eV of their top, the valence bands have maxima at the zone-boundary point k = (0, 0.5, 1) (3 valleys) and at a point near k = (0.37, 0.26, 0.5) (6 valleys, 0.30 eV lower). Here k is in the reciprocal axes of the conventional cell. Valleys with a barrier of under 15 meV between them count as one.", "The highest power factor is sought among the dopings of 10¹⁷ to 10²¹ per cm³ that give the coefficient the carriers' own sign, and leave the Fermi level within 0.5 eV of the gap. At 600 and 900 K it is still rising at one of those limits."]}, "run_times": {"this_property": ["r²SCAN single point, 2 runs (4 atoms): 4 s (100 k-points) and 5 s (392 k-points) on 4 vCPUs (AMD EPYC).", "r²SCAN single point with band energies, 2 runs (4 atoms, 100 k-points): 3 s (bands at 68 k-points) and 4 s (bands at 5 k-points) on 4 vCPUs (AMD EPYC).", "r²SCAN+SOC single point with band energies, 3 runs (4 atoms, 100 k-points): from 8 s (bands at 10 k-points) to 25 s (bands at 75 k-points) on 4 vCPUs (Intel Xeon), summing to 46 s.", "r²SCAN+SOC single point with band energies (4 atoms, 100 k-points, bands at 125 k-points): 9 s on 16 vCPUs (AMD EPYC).", "Gaussian-process model of a hybrid's correction to the bands, 3 runs: 1 s each on 4 vCPUs (AMD EPYC), summing to 3 s.", "HSE06+SOC single point with band energies, 2 runs (4 atoms, 64 k-points, light settings): 36 s (bands at 20 k-points) and 63 s (bands at 28 k-points) on 16 vCPUs.", "BoltzTraP2, band interpolation and Boltzmann transport (4 atoms, 4 bands, 216 irreducible k-points): 4 s on 4 vCPUs (AMD EPYC).", "BoltzTraP2, band interpolation and search for valleys (4 atoms, 4 bands, 216 irreducible k-points): 3 s on 4 vCPUs (AMD EPYC).", "Together these used 34 vCPU-minutes."]}}